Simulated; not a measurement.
{"formula": "BaMg2Zn9", "space_group": "R-3m", "property": "relaxed structure and formation energy", "method": {"name": "r²SCAN", "program": "dft", "known_error": "On alloys and other crystals with few anions or none in our tests, it missed measured formation enthalpies by 0.05 eV per atom and volumes by 1.5% on average. Its competing phases and elements may have used any of our builds. Put on one zero, their energies agreed within 0.13 meV per atom in nine of ten, but about one magnetic run in fifty ended in another state."}, "notes": ["A learned potential took the relaxation's first steps, and DFT finished it. No distortion of lower symmetry was looked for, except any that an order of spins or orbitals brings, so the crystal may be unstable against one.", "The hull is built from a list of measured and predicted phases of these elements, in the same method. Most of those were relaxed by a learned potential and then loosely by DFT, which in a few left the potential's cell as it was.", "The states at the Fermi level are averaged over about 0.1 eV.", "A label such as Zn1 counts that element's sites, in the structure's order.", "The formation energy is relative to bcc Ba, hcp Mg and hcp Zn.", "Our list of phases has no other structure of this formula, so none was compared."], "structure": {"cell": {"a": 5.409, "c": 25.207}, "sites": [["Ba", "3a", 0, 0, 0], ["Mg", "6c", 0, 0, 0.1442], ["Zn", "3b", 0, 0, 0.5], ["Zn", "6c", 0, 0, 0.3343], ["Zn", "18h", 0.1628, 0.8372, 0.2462]], "relaxed_in": "r²SCAN", "before_relaxation": {"source": "a calculated one from the Alexandria database", "space_group": "R-3m", "cell": {"a": 5.516, "c": 25.307}, "sites": [["Ba", "3a", 0, 0, 0], ["Mg", "6c", 0, 0, 0.1441], ["Zn", "3b", 0, 0, 0.5], ["Zn", "6c", 0, 0, 0.335], ["Zn", "18h", 0.1619, 0.8381, 0.2458]]}}, "values": {"formation_energy_eV_per_atom": -0.157, "energy_above_hull_meV_per_atom": 57, "cohesive_energy_eV_per_atom": 1.72, "band_gap_eV": 0.0, "states_at_fermi_level_per_eV_per_atom": 0.26, "unenhanced_sommerfeld_coefficient_mJ_per_K2_per_mol_of_atoms": 0.6, "density_g_per_cm3": 6.04, "volume_Å3_per_atom": 17.74, "magnetic_order": "none", "dimensions_of_bonding": 3, "is_polar": false, "nearest_neighbours_Å": {"Zn–Zn": 2.56, "Mg–Zn": 2.99, "Ba–Zn": 3.12}, "neighbours": {"Ba": "18 Zn (6 at 3.12 and 12 at 3.48 Å) and 2 Mg at 3.64 Å", "Mg": "12 Zn (3 at 2.99, 6 at 3.06 and 3 at 3.17 Å), 3 Mg at 3.32 Å and 1 Ba at 3.64 Å", "Zn1": "6 Zn at 2.56 Å and 6 Mg at 3.17 Å [icosahedron]", "Zn2": "9 Zn (3 at 2.69, 3 at 2.70 and 3 at 3.12 Å) and 3 Ba at 3.12 Å", "Zn3": "7 Zn at 2.56 to 2.77 Å, 3 Mg (1 at 2.99 and 2 at 3.06 Å) and 2 Ba at 3.48 Å [icosahedron]"}, "lowest_mixture_of_other_formulas": [{"formula": "BaMg4Zn9", "space_group": "I4/mcm", "share_of_atoms": 0.583, "formation_energy_eV_per_atom": -0.204, "structure_is_by_analogy": true}, {"formula": "BaZn13", "space_group": "Fm-3c", "share_of_atoms": 0.292, "formation_energy_eV_per_atom": -0.216, "structure_is_from": "the Materials Project"}, {"formula": "BaZn5", "space_group": "Cmcm", "share_of_atoms": 0.125, "formation_energy_eV_per_atom": -0.26, "structure_is_from": "the Materials Project"}], "energy_above_that_mixture_meV_per_atom": 57}, "notes_on_the_results": {"notes": ["No lower state came from starting with parallel spins."]}, "run_times": {"relaxation_and_ground_state": ["The learned potential PET-MAD, first guess at the structure, which DFT may not use (12 atoms): 12 s on 4 vCPUs (AMD EPYC).", "r²SCAN single point, 5 runs (12 atoms): from 9 s (196 k-points, light settings) to 20 s (500 k-points) on 4 vCPUs (AMD EPYC), summing to 77 s.", "r²SCAN relaxation, 2 runs (12 atoms): 8 s (196 k-points, 5 steps) and 11 s (500 k-points, 4 steps) on 16 vCPUs (AMD EPYC).", "r²SCAN single point with band energies (12 atoms, 242 k-points, bands at 150 k-points): 12 s on 16 vCPUs (AMD EPYC).", "Together these used 14 vCPU-minutes."]}}